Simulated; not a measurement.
{"formula": "Ag2AuF6", "space_group": "C2/c", "property": "relaxed structure and formation energy", "method": {"name": "r²SCAN", "program": "our DFT code", "known_error": "On layered and molecular crystals in our tests, it missed measured formation enthalpies by 0.09 eV per atom on average, and without dispersion forces made volumes 4% too large. Its competing phases and elements may have used one too. Put on one zero, their energies agreed within 0.13 meV per atom in nine of ten, but about one magnetic run in fifty ended in another state."}, "notes": ["The values with spin–orbit coupling rest on a further run, with no atom moved and the spins started along c. All the others leave it out. In our tests on six compounds, our DFT code and VASP differed by 0.01 eV per atom on average in the coupling's effect on the formation energy.", "The hull is built from a list of measured and predicted phases of these elements, in the same method. Most of those were relaxed by a learned potential and then loosely by DFT, which in a few left the potential's cell as it was.", "In our tests the cohesive energies of 22 transition metals missed by 0.4 eV per atom on average, and a compound carries its elements' errors in proportion.", "The states at the Fermi level are averaged over about 0.1 eV.", "A label such as F1 counts that element's sites, in the structure's order.", "The formation energy is relative to fcc Ag, fcc Au and F₂ molecules.", "Our list of phases has no other structure of this formula, so none was compared.", "Without a U, r²SCAN can turn an insulating oxide or halide with moments into a metal.", "r²SCAN can give a metal moments that are too large, or that the real one lacks, and can choose the wrong order."], "caution": "Some of these results are doubtful; see the notes after them.", "structure": {"cell": {"a": 9.197, "b": 14.345, "c": 4.325, "beta": 85.42}, "sites": [["Ag", "8f", 0.1447, 0.0963, 0.4823], ["Au", "4e", 0, 0.3527, 0.25], ["F", "8f", 0.1131, 0.2601, 0.4467], ["F", "8f", 0.1186, 0.4425, 0.4507], ["F", "8f", 0.1167, 0.0854, 0.9877]], "relaxed_in": "r²SCAN", "before_relaxation": {"source": "a calculated one from the Alexandria database", "space_group": "C2/c", "cell": {"a": 9.748, "b": 15.333, "c": 4.371, "beta": 91.76}, "sites": [["Ag", "8f", 0.1445, 0.0876, 0.4909], ["Au", "4e", 0, 0.3268, 0.25], ["F", "8f", 0.1081, 0.2368, 0.4722], ["F", "8f", 0.1123, 0.4157, 0.4654], ["F", "8f", 0.1239, 0.073, 0.9894]]}}, "values": {"formation_energy_eV_per_atom": -1.233, "energy_above_hull_meV_per_atom": 70, "cohesive_energy_eV_per_atom": 2.84, "band_gap_eV": 0.0, "states_at_fermi_level_per_eV_per_atom": 0.14, "unenhanced_sommerfeld_coefficient_mJ_per_K2_per_mol_of_atoms": 0.33, "density_g_per_cm3": 6.15, "volume_Å3_per_atom": 15.8, "magnetic_order": "antiferromagnetic", "kind_of_order_is_decided_in_this_method": false, "net_moment_μB_per_formula_unit": 0.0, "formation_energy_with_spin_orbit_eV_per_atom": -1.246, "band_gap_with_spin_orbit_eV": 0.0, "states_at_fermi_level_with_spin_orbit_per_eV_per_atom": 0.14, "dimensions_of_bonding": 2, "is_polar": false, "nearest_neighbours_Å": {"Au–F": 1.93, "Ag–F": 2.18}, "neighbours": {"Ag": "6 F at 2.18 to 2.62 Å [AgF₆ octahedron, uneven bonds, angles 81 to 112°; 1 more F at 3.07 Å]", "Au": "4 F (2 at 1.93 and 2 at 1.94 Å) [AuF₄ square, angles 85 to 97°]", "F1": "1 Au at 1.93 Å and 1 Ag at 2.38 Å (Au–F–Ag 142°)", "F2": "1 Au at 1.94 Å and 1 Ag at 2.29 Å (Au–F–Ag 118°)", "F3": "4 Ag at 2.18 to 2.62 Å"}, "shortest_distances_of_other_pairs_Å": {"Ag–Ag": 3.39, "Ag–Au": 3.63}, "lowest_mixture_of_other_formulas": [{"formula": "AgAuF4", "space_group": "I4/mcm", "share_of_atoms": 0.667, "formation_energy_eV_per_atom": -1.29, "structure_is_from": "the Materials Project"}, {"formula": "AgF2", "space_group": "Pbca", "share_of_atoms": 0.333, "formation_energy_eV_per_atom": -1.328, "structure_is_from": "the Materials Project"}], "energy_above_that_mixture_meV_per_atom": 70}, "notes_on_the_results": {"notes": ["DFT reaches this structure both by itself and after a learned potential has taken the relaxation's first steps. No distortion of lower symmetry was looked for, except any that an order of spins or orbitals brings, so the crystal may be unstable against one.", "Through its 6 F, Ag shares edges with 5 Ag, and corners with 2 Ag (Ag–F–Ag 164°) and 2 Au. Through its 4 F, Au shares corners with 4 Ag.", "The strongest bonds, judged by their lengths, form layers, and the shortest contact between those is Ag–F at 2.62 Å. The longer bonds between the layers would make it count as three-dimensional if all were about 0.1 Å shorter, so calling it layered says little about how firmly the layers hold.", "The magnetic order is undecided, since the lowest states are too close to rank with confidence.", "Its electrons could fill whole bands, but these overlap the next by at least 0.91 eV."]}, "run_times": {"relaxation_and_ground_state": ["The learned potential PET-MAD, first guess at the structure, which DFT may not use (18 atoms): 14 s on 4 vCPUs (Intel Xeon).", "Our DFT code, r²SCAN single point, 2 runs (18 atoms, 32 k-points, spin-polarised): 17 to 21 s each on 4 vCPUs (AMD EPYC).", "Our DFT code, r²SCAN single point, 20 runs (light settings): from 11 s (18 atoms, 112 k-points) to 36 s (36 atoms, 56 k-points, spin-polarised) on 16 vCPUs (AMD EPYC), summing to 7.0 min.", "Our DFT code, r²SCAN relaxation, 7 runs (18 atoms, spin-polarised): from 23 s (72 k-points, 5 steps) to 2.1 min (144 k-points, 6 steps) on 16 vCPUs (AMD EPYC), summing to 8.3 min.", "Our DFT code, r²SCAN single point with band energies (18 atoms, 360 k-points, bands at 256 k-points, spin-polarised): 1.9 min on 16 vCPUs (AMD EPYC).", "Our DFT code, r²SCAN single point with density of states (18 atoms, 64 k-points, 512-point k-mesh for the density of states, spin-polarised): 56 s on 16 vCPUs (AMD EPYC).", "Our DFT code, r²SCAN+SOC single point with density of states (18 atoms, 64 k-points, 512-point k-mesh for the density of states): 16 min on 16 vCPUs (AMD EPYC).", "Together these used 9.2 vCPU-hours."]}}